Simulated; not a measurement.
{"formula": "LuP3O9", "space_group": "Cc", "property": "Bader charges", "method": {"name": "r²SCAN, with Bader's analysis of the density", "program": "our DFT code", "known_error": "In our tests on over 100 crystals, our DFT code's and VASP's mean charges of an element differed by 0.01 e in the median, and by about 0.3 e at most, in perchlorates, where our DFT code's match a calculation with all the electrons."}, "notes": ["Sites are numbered by element in the order of the structure's list, and are given only where an element's atoms differ by 0.05 e or more.", "A Bader charge is not an oxidation state: in a salt it's usually smaller, and in an alloy it also counts how the atoms share the space.", "Our own script averages the atoms' charges, and gives any maximum of the density on a bond between two like atoms of a non-metal or metalloid to those atoms.", "The remaining notes are on the crystal's structure and ground state.", "A real form can lie above another if it is made at high pressure or temperature. DFT can also misrank two forms, as r²SCAN puts rutile above anatase, and hcp Co above bcc.", "The gap in r²SCAN is typically 20 to 30% too narrow, by our tests."], "caution": "The crystal's structure or ground state is in some doubt; see the notes after the results.", "values": {"mean_charges_e": {"Lu": 2.37, "P": 3.9, "O": -1.56}, "charges_of_unlike_sites_e": {"O1": -1.54, "O2": -1.54, "O3": -1.54, "O4": -1.54, "O5": -1.54, "O6": -1.54, "O7": -1.54, "O8": -1.54, "O9": -1.55, "O10": -1.61, "O11": -1.61, "O12": -1.61, "O13": -1.6, "O14": -1.61, "O15": -1.6, "O16": -1.61, "O17": -1.61, "O18": -1.61, "O19": -1.54, "O20": -1.55, "O21": -1.54, "O22": -1.54, "O23": -1.55, "O24": -1.54, "O25": -1.54, "O26": -1.54, "O27": -1.54}, "mean_basin_volumes_Å3": {"Lu": 12.0, "P": 2.8, "O": 17.4}}, "structure": {"cell": {"a": 13.973, "b": 20.048, "c": 9.985, "beta": 127.2}, "sites": [["Lu", "4a", 0, 0.0771, 0], ["Lu", "4a", 0.0012, 0.4103, 0.9981], ["Lu", "4a", 0.4836, 0.2567, 0.9607], ["P", "4a", 0.1416, 0.1358, 0.8226], ["P", "4a", 0.1419, 0.1968, 0.3082], ["P", "4a", 0.1519, 0.4709, 0.8345], ["P", "4a", 0.226, 0.3618, 0.701], ["P", "4a", 0.2552, 0.307, 0.2568], ["P", "4a", 0.2618, 0.0283, 0.7744], ["P", "4a", 0.3361, 0.1367, 0.6443], ["P", "4a", 0.3442, 0.2002, 0.1424], ["P", "4a", 0.3492, 0.4682, 0.6607], ["O", "4a", 0.0409, 0.2241, 0.303], ["O", "4a", 0.0554, 0.102, 0.8414], ["O", "4a", 0.0629, 0.459, 0.8678], ["O", "4a", 0.0923, 0.1683, 0.6587], ["O", "4a", 0.1114, 0.162, 0.1551], ["O", "4a", 0.1265, 0.475, 0.2152], ["O", "4a", 0.1343, 0.3287, 0.1069], ["O", "4a", 0.1316, 0.3149, 0.5751], ["O", "4a", 0.1433, 0.0023, 0.1428], ["O", "4a", 0.1704, 0.4019, 0.7759], ["O", "4a", 0.2135, 0.1465, 0.4616], ["O", "4a", 0.215, 0.1897, 0.9676], ["O", "4a", 0.2411, 0.2528, 0.3618], ["O", "4a", 0.2469, 0.0854, 0.8718], ["O", "4a", 0.244, 0.4154, 0.5993], ["O", "4a", 0.2818, 0.48, 0.0095], ["O", "4a", 0.3106, 0.0656, 0.6861], ["O", "4a", 0.3231, 0.2694, 0.1967], ["O", "4a", 0.3404, 0.3585, 0.3768], ["O", "4a", 0.3448, 0.3344, 0.842], ["O", "4a", 0.3491, 0.188, 0.7621], ["O", "4a", 0.3599, 0.0156, 0.4058], ["O", "4a", 0.372, 0.1475, 0.2662], ["O", "4a", 0.3815, 0.499, 0.3167], ["O", "4a", 0.4365, 0.13, 0.6322], ["O", "4a", 0.4341, 0.2124, 0.1111], ["O", "4a", 0.4495, 0.4385, 0.6675]], "relaxed_in": "r²SCAN", "starting_structure": "a measured one from the Crystallography Open Database"}, "ground_state": {"method": "r²SCAN", "program": "our DFT code", "energy_above_hull_meV_per_atom": 7, "magnetic_order": "none"}, "notes_on_the_results": {"notes": ["The basins leave out 5% of the cell, where the density is under 0.001 electrons per bohr³.", "The remaining notes are on the crystal's structure and ground state.", "The crystal lies 7 meV per atom above another structure of this formula, one from the Materials Project in space group P2_1/m."]}, "run_times": {"this_property": ["Our DFT code, r²SCAN single point with Bader charges (78 atoms, 36 k-points): 2.6 min on 16 vCPUs (Intel Xeon)."]}}